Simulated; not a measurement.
{"material": "amorphous Al₂O₃", "defect": "Sb in place of Al", "method": "These results are calculated by density functional theory, in the hybrid HSE06 unless a key names another functional. The film is modelled by 6 periodic cells, with no surface, which were chosen from 8 for a low energy and a wide gap. First the learned potential PET-MAD-S 1.6 quenched them from the melt at about 60 K/ps, with springs to keep hot anions from pairing. r²SCAN then aged each by keeping whichever of over 100 local disturbances lowered it, and r²SCAN+rVV10 relaxed it to zero stress. Plain r²SCAN then relaxed its atoms once more. Each site is a random Al atom of a cell. The film only relaxes about the defect, and isn't melted or annealed with it, so an impurity that was there during growth may be bonded otherwise. Our plane-wave PAW DFT code relaxed each charge at fixed volume and spin, first in r²SCAN (500 eV) from distorted starts and from the neighbouring charges' structures, and then in HSE06 (450 eV) from the best of those, at the k-point (¼, ¼, ¼), with Γ too for the band edges. Spin–orbit coupling and zero-point motion are left out. Charged cells have Kumagai and Oba's correction, and vertical levels that of Gake et al., both in our own code, with the film's dielectric constants from perturbation theory in r²SCAN, at Γ in one to three of its cells.", "known_error": "In our tests, mostly on vacancies, H and main-group guests in oxides and nitrides, a site's thermodynamic level in HSE06 moved by 0.05 eV in VASP at the same structures (root mean square), by 0.2 in a cell four times as large, and by 0.2 with 60% more starts, which moved a mean of six sites by 0.1. Most hardly moved, and a few by 1 eV or more. Those starts moved HSE06's vertical levels by 0.4 eV, and formation energies in both HSE06 and r²SCAN by 0.2, apart from two sites in Si₃N₄. Where we compared them, HSE06's gaps of such cells lay from about 1.5 eV under measured ones (SiO₂ and AlN) to about 1 over (Nb₂O₅), so whether a level near an edge is in a real film's gap isn't settled.", "check_against_measurements": "In HSE06, eleven vertical levels in amorphous oxides were 0.9 eV from measured absorption, photoemission and detrapping energies (root mean square), which misses our bar of 0.6, though an absorption also has the attraction that these leave out. The error in a change was 1.2 eV, against 2.1 for predicting none. HSE06's thermodynamic levels in two silicate glasses failed against redox potentials in melts: under 80% of pairs were in order, and changes were worse than predicting none. A melt compensates each charge and these cells don't, and the errors follow the defect's charge, by about 1 eV for each unit.", "definitions": "A level is the Fermi level at which two relaxed charges are equal in energy, whatever barrier lies between them. A vertical level keeps the atoms of its first charge, and has no attraction between electron and hole. Each method's edges are its own highest filled and lowest empty levels of the same cell with nothing added. They can be tail states, and they and the film's own traps can lie on the miscoordinated atoms that a fast quench leaves. U is the level at which a charge gains an electron less that at which it loses one. It is given only at sites where every carrier is on or beside the defect, and the spin on the Sb changes in both steps with no bond between anions made or broken, so its mean needn't be the difference of the mean levels. A carrier counts as spread if under about half of it lies in a sphere of 15 atoms' volume. So small a cell can't hold a shallow, hydrogen-like state. A state with no unpaired electron is spin-restricted. Each method has its own state of each charge, which is the lowest that it found, except that one with a spread carrier has to be 0.7 eV lower to count, and one with a carrier trapped elsewhere 0.5 eV. Charges that weren't tried can be lower, as the film itself can trap further carriers. A bond is any contact within 0.45 Å of the covalent radii's sum that no third atom bridges at over 80°. Formation energies have the Fermi level at the method's own valence edge, and exchange atoms with rhombohedral Sb and fcc Al. They leave out what the glass itself gained, where undoing the defect shows a gain. If the Sb held all the change, its formal valence would be the charge plus 3. An atom's spin or share is that in its Voronoi cell.", "charges_tried": ["+2", "+1", "0", "−1"], "site": "5 of 6", "place_angstrom": [10.41, 4.63, 1.31], "bonds_of_the_Al_that_was_there_in_r2scan": "O at 1.75, O at 1.80, O at 1.80, O at 1.85 Å", "the_host_cells_atoms_by_number_of_bonds_in_r2scan": {"Al": {"4": 24, "5": 18, "6": 2}, "O": {"2": 4, "3": 58, "4": 4}}, "structure_before_relaxing_made_from_the_r2scan_host": {"lattice_angstrom": [[10.76, 0.053, -0.124], [0.053, 10.451, 0.085], [-0.123, 0.085, 10.452]], "positions_angstrom": {"Al1": [5.57, 2.21, 2.63], "Al2": [6.56, 7.58, 10.44], "Al3": [8.26, 2.24, 7.97], "Al4": [1.29, 0.27, 4.81], "Al5": [3.82, 8.8, 1.04], "Al6": [1.55, 2.89, 6.32], "Al7": [9.18, 9.46, 0.87], "Al8": [4.74, 8.93, 8.48], "Al9": [1.46, 7.59, 5.53], "Al10": [5.71, 5.03, 8.74], "Al11": [4.79, 2.95, 6.31], "Al12": [0.52, 2.79, 3.82], "Al13": [7.01, 4.79, 1.19], "Al14": [9.42, 7.19, 7.05], "Al15": [5.37, 8.27, 4.06], "Al16": [2.75, 3.85, 2.06], "Al17": [10.48, 10.25, 8.64], "Al18": [10.44, 5.08, 5.86], "Al19": [2.83, 6.94, 2.74], "Al20": [4.54, 10.47, 5.92], "Al21": [7.46, 10.22, 8.78], "Al22": [8.62, 9.51, 6.16], "Al23": [3.4, 6.16, 10.21], "Al24": [3.14, 4.82, 4.74], "Al25": [3.12, 3.59, 9.37], "Al26": [5.78, 2.25, 10.0], "Al27": [2.93, 1.21, 8.31], "Al28": [8.92, 5.18, 9.27], "Al29": [6.13, 7.31, 6.44], "Al30": [8.54, 0.95, 3.16], "Al31": [6.01, 5.14, 3.85], "Al32": [3.06, 6.56, 7.48], "Al33": [6.32, 10.14, 1.97], "Al34": [1.05, 0.19, 1.58], "Al35": [1.97, 8.87, 8.66], "Al36": [7.49, 4.44, 6.65], "Al37": [0.41, 7.01, 9.93], "Al38": [7.26, 1.35, 5.45], "Al39": [3.32, 0.72, 3.01], "Al40": [8.61, 3.69, 3.66], "Al41": [7.81, 7.52, 2.64], "Al42": [0.09, 2.44, 9.64], "Al43": [0.0, 8.19, 3.4], "O44": [5.49, 1.46, 5.67], "O45": [1.37, 1.04, 3.14], "O46": [6.76, 8.82, 3.2], "O47": [6.01, 1.39, 1.1], "O48": [0.59, 1.65, 5.54], "O49": [2.71, 6.13, 5.79], "O50": [1.42, 7.17, 3.69], "O51": [3.29, 5.27, 3.04], "O52": [8.05, 2.66, 6.27], "O53": [7.42, 4.56, 4.71], "O54": [8.45, 0.11, 4.7], "O55": [7.04, 1.45, 9.08], "O56": [8.14, 3.91, 8.41], "O57": [0.55, 8.76, 9.71], "O58": [2.18, 8.19, 7.05], "O59": [5.66, 6.67, 4.78], "O60": [8.12, 8.06, 0.96], "O61": [2.06, 6.72, 9.09], "O62": [5.58, 8.93, 0.88], "O63": [3.78, 5.03, 8.49], "O64": [10.69, 9.37, 1.88], "O65": [9.83, 6.63, 8.74], "O66": [9.94, 9.14, 7.24], "O67": [5.09, 0.41, 3.1], "O68": [5.96, 3.98, 10.24], "O69": [1.73, 2.61, 9.02], "O70": [7.2, 2.04, 3.66], "O71": [0.63, 9.15, 4.82], "O72": [3.06, 0.19, 4.79], "O73": [4.6, 7.49, 7.51], "O74": [3.69, 2.42, 2.53], "O75": [8.96, 9.92, 9.63], "O76": [0.31, 1.04, 0.32], "O77": [3.44, 9.02, 9.66], "O78": [9.87, 1.58, 8.32], "O79": [6.56, 5.89, 7.41], "O80": [1.49, 0.12, 8.21], "O81": [6.68, 6.2, 2.35], "O82": [2.82, 10.17, 1.64], "O83": [3.09, 4.43, 0.42], "O84": [3.17, 2.38, 6.88], "O85": [5.46, 9.03, 5.64], "O86": [3.96, 8.22, 3.06], "O87": [7.87, 7.94, 6.38], "O88": [8.11, 0.08, 1.75], "O89": [8.69, 4.37, 1.95], "O90": [10.12, 4.03, 10.1], "O91": [0.2, 6.18, 1.0], "O92": [7.58, 5.92, 10.23], "O93": [5.14, 6.53, 10.01], "O94": [4.21, 10.43, 7.67], "O95": [2.98, 7.2, 1.03], "O96": [8.94, 5.47, 6.64], "O97": [10.19, 4.22, 4.36], "O98": [4.72, 4.14, 5.0], "O99": [0.75, 4.2, 7.04], "O100": [7.59, 0.22, 7.0], "O101": [0.03, 6.78, 6.06], "O102": [9.26, 7.51, 3.5], "O103": [5.93, 3.94, 2.46], "O104": [5.82, 3.59, 7.51], "O105": [4.11, 2.1, 9.4], "O106": [0.99, 3.67, 2.22], "O107": [6.44, 8.82, 8.99], "O108": [2.01, 3.51, 4.68], "O109": [9.7, 2.19, 3.15], "Sb110": [10.41, 4.63, 1.31]}}, "gap_in_hse06_ev": 5.31, "gap_in_r2scan_ev": 4.22, "levels": [{"charges": "+2/+1", "above_valence_edge_in_hse06_ev": 2.32, "below_conduction_edge_in_hse06_ev": 2.99, "above_valence_edge_in_r2scan_ev": 1.38}, {"charges": "+1/0", "above_valence_edge_in_hse06_ev": 2.05, "below_conduction_edge_in_hse06_ev": 3.26, "above_valence_edge_in_r2scan_ev": 1.17}, {"charges": "0/−1", "above_valence_edge_in_hse06_ev": 4.78, "below_conduction_edge_in_hse06_ev": 0.54, "above_valence_edge_in_r2scan_ev": 3.96}, {"charges": "+2/0", "above_valence_edge_in_hse06_ev": 2.19, "below_conduction_edge_in_hse06_ev": 3.13, "above_valence_edge_in_r2scan_ev": 1.28}], "vertical_levels": [{"from_charge": "+2", "to_charge": "+1", "above_valence_edge_in_hse06_ev": 4.06, "below_conduction_edge_in_hse06_ev": 1.25}, {"from_charge": "+1", "to_charge": "+2", "above_valence_edge_in_hse06_ev": 0.61, "below_conduction_edge_in_hse06_ev": 4.7}, {"from_charge": "+1", "to_charge": "0", "above_valence_edge_in_hse06_ev": 3.97, "below_conduction_edge_in_hse06_ev": 1.35}, {"from_charge": "0", "to_charge": "+1", "above_valence_edge_in_hse06_ev": 0.57, "below_conduction_edge_in_hse06_ev": 4.74}, {"from_charge": "−1", "to_charge": "0", "above_valence_edge_in_hse06_ev": 2.62, "below_conduction_edge_in_hse06_ev": 2.69}], "u_by_charge_in_hse06_ev": {"+1": -0.27, "0": 2.72}, "states_in_hse06": [{"charge": "+2", "unpaired_electrons": 0, "lowest_of_the_charges_tried_at_fermi_levels": "below 2.19 eV", "formation_energy_in_r2scan_ev": 2.79, "correction_included_in_hse06_ev": 1.08, "bonds_of_the_added_Sb": "O at 1.90, O at 1.93, O at 1.95, O at 2.00, O at 2.01 Å", "unpaired_electrons_tried_in_either_method": [0], "starts": {"HSE06": 1, "r²SCAN": 15}, "largest_force_ev_per_angstrom": 0.012, "relaxed_positions_of_atoms_that_moved_over_0.15_angstrom": {"Al2": [6.23, 7.95, 10.47], "Al3": [8.29, 2.11, 7.9], "Al5": [3.67, 8.93, 0.81], "Al8": [4.71, 8.99, 8.2], "Al28": [9.11, 5.08, 8.88], "Al29": [6.25, 7.25, 6.52], "Al35": [1.97, 8.96, 8.53], "Al40": [8.56, 3.48, 3.97], "Al42": [0.2, 2.34, 9.52], "O53": [7.42, 4.57, 4.86], "O56": [8.14, 3.74, 8.42], "O59": [5.78, 6.67, 4.87], "O60": [7.91, 8.02, 0.86], "O62": [5.41, 9.09, 0.91], "O77": [3.48, 9.02, 9.48], "O79": [6.75, 5.93, 7.62], "O86": [3.84, 8.21, 3.38], "O89": [8.61, 4.16, 2.24], "O90": [10.37, 4.01, 9.89], "O91": [0.36, 6.26, 1.03], "O92": [8.37, 5.4, 10.58], "O93": [5.27, 6.53, 10.09], "O94": [4.14, 10.49, 7.54], "O96": [9.06, 5.39, 6.93], "O97": [10.15, 4.15, 4.49], "O102": [9.22, 7.47, 3.28], "O106": [0.84, 3.7, 2.2], "O107": [6.31, 8.94, 8.95], "O109": [9.68, 2.08, 3.27], "Sb110": [10.11, 4.73, 1.17]}}, {"charge": "+1", "unpaired_electrons": 1, "carriers": "on or beside the defect", "formation_energy_in_r2scan_ev": 4.17, "correction_included_in_hse06_ev": 0.32, "bonds_of_the_added_Sb": "O at 1.98, O at 2.03, O at 2.10, O at 2.12, O at 2.16 Å", "atoms_with_most_spin": [{"atom": "Sb110", "spin": 0.36}, {"atom": "O89", "spin": 0.21, "from_the_added_atom_angstrom": 2.1, "bonds": "Al at 1.81, Al at 1.82, Sb at 2.10 Å"}, {"atom": "O91", "spin": 0.15, "from_the_added_atom_angstrom": 2.0, "bonds": "Al at 1.72, Sb at 1.98 Å"}, {"atom": "O106", "spin": 0.11, "from_the_added_atom_angstrom": 2.2, "bonds": "Al at 1.79, Al at 1.89, Sb at 2.16 Å"}], "other_minima": [{"uncorrected_energy_over_this_in_hse06_ev": 0.1, "unpaired_electrons": 1}], "unpaired_electrons_tried_in_either_method": [1], "starts": {"HSE06": 2, "r²SCAN": 19}, "largest_force_ev_per_angstrom": 0.016, "relaxed_positions_of_atoms_that_moved_over_0.15_angstrom": {"Al2": [6.24, 7.94, 10.46], "Al5": [3.68, 8.94, 0.77], "Al8": [4.72, 9.01, 8.19], "Al15": [5.31, 8.23, 4.19], "Al28": [9.09, 5.1, 9.01], "Al35": [1.97, 9.0, 8.48], "Al37": [0.56, 7.08, 9.84], "Al40": [8.53, 3.48, 3.9], "O46": [6.61, 8.77, 3.17], "O57": [0.68, 8.82, 9.67], "O60": [7.9, 8.03, 0.87], "O62": [5.41, 9.09, 0.9], "O76": [0.34, 0.93, 0.18], "O77": [3.47, 9.05, 9.45], "O79": [6.71, 5.92, 7.59], "O86": [3.79, 8.18, 3.44], "O89": [8.41, 3.94, 2.15], "O90": [10.33, 4.06, 9.99], "O91": [0.51, 6.33, 0.97], "O92": [8.29, 5.48, 10.61], "O94": [4.14, 10.52, 7.53], "O95": [3.14, 7.28, 1.03], "O96": [9.03, 5.42, 6.88], "O102": [9.2, 7.51, 3.29], "O107": [6.32, 8.96, 8.95], "O109": [9.7, 2.05, 3.3], "Sb110": [10.1, 4.86, 1.33]}}, {"charge": "0", "unpaired_electrons": 0, "carriers": "on or beside the defect", "lowest_of_the_charges_tried_at_fermi_levels": "above 2.19 eV and below 4.78 eV", "formation_energy_in_r2scan_ev": 5.35, "bonds_of_the_added_Sb": "O at 1.97, O at 2.06, O at 2.10, O at 2.36 Å", "unpaired_electrons_tried_in_either_method": [0, 2], "starts": {"HSE06": 1, "r²SCAN": 37}, "largest_force_ev_per_angstrom": 0.024, "relaxed_positions_of_atoms_that_moved_over_0.15_angstrom": {"Al13": [6.87, 4.72, 1.22], "Al35": [2.02, 8.97, 8.55], "Al37": [0.5, 7.06, 9.72], "Al40": [8.48, 3.55, 3.67], "O89": [8.28, 3.96, 1.95], "O91": [0.65, 6.32, 0.84], "O95": [3.14, 7.2, 1.02], "O103": [5.69, 3.96, 2.48], "O106": [1.12, 3.55, 2.22], "Sb110": [10.4, 4.95, 1.61]}}, {"charge": "−1", "unpaired_electrons": 1, "carriers": "on or beside the defect", "lowest_of_the_charges_tried_at_fermi_levels": "above 4.78 eV", "formation_energy_in_r2scan_ev": 9.3, "correction_included_in_hse06_ev": -0.02, "bonds_of_the_added_Sb": "O at 2.07, O at 2.10, O at 2.15 Å", "atoms_with_most_spin": [{"atom": "Sb110", "spin": 0.58}], "other_minima": [{"uncorrected_energy_over_this_in_hse06_ev": 0.14, "unpaired_electrons": 1}], "unpaired_electrons_tried_in_either_method": [1], "starts": {"HSE06": 2, "r²SCAN": 21}, "largest_force_ev_per_angstrom": 0.015, "relaxed_positions_of_atoms_that_moved_over_0.15_angstrom": {"Al2": [6.38, 7.75, 10.48], "Al3": [8.33, 2.54, 8.17], "Al5": [3.86, 8.6, 0.93], "Al10": [6.41, 4.91, 8.75], "Al12": [0.56, 2.65, 3.75], "Al13": [6.72, 4.77, 1.22], "Al14": [9.16, 6.83, 6.8], "Al16": [2.99, 3.76, 2.14], "Al17": [10.5, 10.54, 8.79], "Al18": [10.49, 4.92, 5.74], "Al22": [8.7, 9.59, 6.25], "Al23": [3.23, 6.19, 10.24], "Al25": [3.35, 3.67, 9.45], "Al28": [9.01, 5.46, 9.68], "Al34": [1.11, 0.05, 1.51], "Al35": [1.93, 9.1, 8.53], "Al36": [7.38, 4.41, 6.34], "Al37": [0.25, 7.18, 9.56], "Al39": [3.33, 0.55, 3.0], "Al40": [8.6, 3.65, 3.42], "Al42": [0.27, 2.58, 9.8], "O45": [1.37, 0.82, 3.12], "O52": [8.04, 2.67, 6.42], "O53": [7.35, 4.47, 4.53], "O56": [8.13, 4.17, 8.76], "O57": [0.55, 8.89, 9.59], "O61": [1.9, 6.65, 9.04], "O62": [5.56, 9.15, 0.85], "O63": [3.78, 5.16, 8.59], "O65": [9.66, 6.66, 8.44], "O66": [10.03, 9.68, 7.29], "O69": [1.91, 2.72, 9.17], "O71": [0.5, 9.1, 4.89], "O74": [3.74, 2.26, 2.67], "O76": [0.45, 0.91, 0.18], "O78": [9.91, 1.88, 8.5], "O79": [6.7, 5.92, 7.27], "O80": [1.53, 0.34, 8.16], "O83": [3.25, 4.44, 0.53], "O86": [4.02, 8.07, 2.92], "O89": [8.25, 4.14, 1.77], "O90": [10.36, 4.18, 10.25], "O91": [-0.6, 6.47, 0.43], "O92": [7.19, 6.05, 10.08], "O93": [4.75, 7.03, 10.45], "O95": [2.6, 7.22, 1.02], "O96": [8.92, 5.18, 6.39], "O97": [10.2, 4.12, 4.22], "O100": [7.41, 0.13, 6.97], "O101": [-0.07, 6.67, 5.98], "O102": [9.28, 7.39, 3.35], "O103": [5.61, 3.94, 2.48], "O104": [5.95, 3.65, 7.45], "O106": [1.29, 3.26, 2.18], "Sb110": [10.91, 5.08, 1.6]}}]}